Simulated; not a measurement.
{"material": "amorphous Ta₅₁Si₄₉ oxide", "family": "optical oxide films and glasses", "design": {"base": "Ta", "second": "Si", "second_percent": 49, "third": null, "third_percent": 0, "fourth": null, "fourth_percent": 0}, "nominal_atomic_percent": {"O": 69.28, "Si": 15.05, "Ta": 15.67}, "method": "One cell of this glass, which learned potentials quenched from the melt and DFT then relaxed. One cell's values scatter about the glass's. Springs kept the hot anions from pairing. So fast a quench leaves more disorder than a real glass has, and the composition may really crystallise or unmix. VASP then calculated the cells in r²SCAN+rVV10 at one k-point, without spin. A cell counts as relaxed if no force is over 0.15 eV/Å. A learned potential proposes how the ions follow a strain or a field, and directions in which it slides are pinned. That can leave one cell's modulus a fifth too high. The moduli are Voigt's averages, an upper bound. Neighbours are counted within 1.32 times the cation's usual distance to its three nearest anions, and their means are over the cations. The mean bond length averages each kind of bond's median. The formation energy is from the elements' crystals and molecules, whose runs had their own cutoff and k-meshes, with no correction. The electrons' responses are plain r²SCAN's. The spectrum is of independent electrons on a finer mesh, with the empty bands raised by HSE06's shift. Tauc's line is fitted where α is 30,000 to 200,000 per cm, and no gap is given where it ends well below the cells' lowest transitions. The index is at 633 nm, from ε∞ in a finite field, with that spectrum's dispersion.", "check_against_measurements": {"summary": "Against measurements on dense films and bulk glasses of oxides and oxynitrides, this method's mean error, and its root-mean-square error in a change, were: density 1% low and 5% (45 cases); Young's modulus 18% low and 21% (29 cases); index 1% high and 3% (34 cases); dielectric constant κ 3% low and 37% (76 cases); Tauc gap 13% low and 23% (31 cases, and 1 with no value). Over amorphous materials of all sorts, they were 1% high and 2% for 50 bond lengths, and 1% high and 13% for 53 coordination numbers. No formation energy or thermal conductivity was compared.", "properties": {"density": {"bar": "met", "least_change_taken_as_resolved": "12%"}, "Young's modulus": {"bar": "missed, with an error in a change of 21% (23% among films), against a bar of 11% and 64% for predicting no change", "least_change_taken_as_resolved": "26%"}, "refractive index": {"bar": "missed, with an error in a change of 4.1% among films, against a bar of 3.5% and 19% for predicting no change", "least_change_taken_as_resolved": "7%"}, "dielectric constant κ": {"bar": "missed, with an error in a change of 37% (45% among films), against a bar of 15% and 90% for predicting no change", "least_change_taken_as_resolved": "57%"}, "Tauc gap": {"bar": "missed, with an error in a change of 23%, against a bar of 9% and 39% for predicting no change", "least_change_taken_as_resolved": "26%"}, "mean bond length": {"bar": "missed, with an error in a change of 2.7% among films, against a bar of 2% and 22% for predicting no change", "least_change_taken_as_resolved": "4%"}, "mean coordination number": {"bar": "missed, with an error in a change of 13% (15% among films), against a bar of 10% and 69% for predicting no change", "least_change_taken_as_resolved": "17%"}}}, "atoms_in_the_cell": {"O": 70, "Si": 15, "Ta": 16}, "density_g_per_cm3": 5.391, "youngs_modulus_gpa": 94.295, "mean_coordination": 4.677, "mean_bond_length_angstrom": 1.803, "formation_energy_ev_per_atom": -2.998, "bulk_modulus_gpa": 55.714, "shear_modulus_gpa": 38.712, "failures": [], "structure_from_the_learned_potential": {"cubic_cell_side_angstrom": 11.122, "positions_angstrom": {"O": [[3.199, 10.395, 0.875], [0.627, 7.666, 4.045], [5.948, 6.378, 7.168], [4.429, 6.928, 3.74], [3.878, 2.706, 10.088], [1.54, 10.61, 2.967], [6.302, 2.644, 2.73], [1.116, 10.1, 8.558], [1.409, 3.839, 6.42], [6.176, 5.247, 2.202], [6.297, 10.759, 7.306], [0.918, 9.867, 0.303], [2.28, 6.062, 10.823], [4.257, 6.711, 1.038], [6.657, 5.432, 5.124], [8.598, 5.975, 7.585], [10.766, 4.735, 3.336], [9.624, 0.692, 10.788], [11.005, 1.759, 7.207], [9.429, 10.863, 8.377], [4.48, 4.194, 4.197], [5.447, 2.64, 5.853], [7.187, 0.024, 9.8], [7.079, 7.574, 9.209], [7.803, 8.514, 6.227], [1.494, 1.481, 5.314], [0.53, 4.347, 0.802], [5.502, 9.477, 10.918], [7.917, 5.073, 9.893], [4.511, 9.42, 2.808], [9.591, 10.403, 2.029], [10.384, 5.723, 9.773], [4.045, 3.785, 1.409], [9.919, 3.337, 5.498], [6.182, 3.885, 7.874], [0.721, 8.455, 6.533], [3.46, 1.418, 3.433], [4.002, 10.949, 9.236], [2.069, 8.238, 1.967], [3.048, 8.423, 10.207], [6.218, 3.261, 11.092], [5.851, 0.447, 4.46], [10.498, 1.323, 3.691], [6.994, 10.271, 1.892], [1.898, 5.759, 2.565], [0.649, 1.432, 1.516], [1.307, 3.285, 9.534], [4.982, 1.174, 0.903], [8.306, 3.987, 3.736], [1.565, 5.649, 8.338], [1.938, 0.94, 10.24], [2.91, 8.667, 4.945], [9.272, 6.022, 5.03], [5.006, 8.602, 8.223], [10.503, 10.62, 5.92], [2.557, 1.902, 7.801], [8.823, 2.54, 1.453], [5.529, 9.012, 5.11], [4.666, 6.396, 9.585], [3.709, 4.9, 6.94], [8.678, 5.481, 1.517], [8.971, 7.602, 11.093], [1.964, 6.309, 5.758], [8.179, 9.959, 4.164], [8.378, 2.203, 9.078], [1.674, 3.221, 3.019], [9.846, 8.221, 8.409], [8.197, 0.881, 5.801], [8.453, 8.013, 2.46], [10.829, 7.031, 1.689]], "Si": [[2.484, 2.181, 9.41], [1.352, 2.266, 6.759], [9.224, 7.01, 1.441], [8.297, 9.621, 2.62], [1.878, 9.798, 1.627], [3.604, 6.978, 10.695], [1.033, 7.183, 2.578], [9.656, 4.541, 4.485], [5.655, 7.166, 8.554], [2.109, 5.205, 6.906], [1.577, 7.818, 5.352], [0.892, 4.441, 2.358], [4.328, 8.507, 4.155], [8.661, 0.614, 9.474], [4.691, 2.703, 0.388]], "Ta": [[10.731, 9.673, 7.523], [5.184, 10.424, 1.325], [2.254, 10.195, 10.049], [7.642, 3.95, 2.054], [5.083, 2.149, 4.045], [9.995, 1.039, 1.47], [0.928, 5.021, 10.096], [5.343, 4.522, 6.138], [8.896, 6.892, 9.329], [4.397, 5.459, 2.498], [9.946, 1.344, 5.583], [1.502, 1.371, 3.403], [5.65, 10.196, 9.008], [7.802, 6.671, 6.096], [7.12, 3.56, 9.409], [6.885, 10.333, 5.523]]}}, "structure_relaxed_by_dft": {"cubic_cell_side_angstrom": 11.097, "positions_angstrom": {"O": [[3.197, 10.367, 0.861], [0.616, 7.668, 4.015], [5.939, 6.369, 7.13], [4.418, 6.9, 3.758], [3.898, 2.707, 10.051], [1.515, 10.567, 2.951], [6.301, 2.628, 2.739], [1.131, 10.098, 8.514], [1.398, 3.832, 6.4], [6.154, 5.218, 2.209], [6.328, 10.658, 7.322], [0.916, 9.848, 0.278], [2.303, 5.984, 10.792], [4.249, 6.697, 1.05], [6.668, 5.389, 5.109], [8.575, 5.992, 7.584], [10.745, 4.728, 3.33], [9.635, 0.696, 10.746], [10.978, 1.744, 7.204], [9.411, 10.885, 8.324], [4.46, 4.175, 4.191], [5.437, 2.619, 5.847], [7.199, 11.077, 9.802], [7.01, 7.746, 9.11], [7.848, 8.52, 6.209], [1.474, 1.467, 5.306], [0.512, 4.33, 0.799], [5.492, 9.385, 10.938], [7.832, 5.158, 9.875], [4.487, 9.393, 2.817], [9.591, 10.359, 2.0], [10.336, 5.788, 9.791], [4.013, 3.766, 1.413], [9.896, 3.327, 5.5], [6.147, 3.884, 7.868], [0.703, 8.431, 6.517], [3.45, 1.387, 3.421], [4.057, 10.87, 9.251], [2.075, 8.209, 1.935], [3.023, 8.368, 10.186], [6.214, 3.27, 11.091], [5.838, 0.42, 4.449], [10.47, 1.325, 3.657], [6.989, 10.231, 1.901], [1.898, 5.745, 2.556], [0.688, 1.441, 1.498], [1.308, 3.281, 9.501], [4.972, 1.174, 0.911], [8.296, 3.972, 3.715], [1.516, 5.661, 8.306], [1.97, 0.937, 10.216], [2.905, 8.654, 4.944], [9.27, 6.007, 5.033], [4.853, 8.556, 8.148], [10.484, 10.592, 5.867], [2.565, 1.899, 7.773], [8.812, 2.518, 1.443], [5.554, 8.958, 5.102], [4.691, 6.366, 9.574], [3.691, 4.911, 6.934], [8.663, 5.47, 1.51], [8.864, 7.632, 0.001], [1.938, 6.293, 5.719], [8.201, 9.981, 4.163], [8.341, 2.221, 9.085], [1.681, 3.216, 3.035], [9.813, 8.244, 8.422], [8.166, 0.897, 5.806], [8.444, 7.982, 2.513], [10.803, 7.026, 1.654]], "Si": [[2.497, 2.183, 9.382], [1.346, 2.259, 6.743], [9.188, 7.004, 1.449], [8.301, 9.598, 2.626], [1.869, 9.77, 1.604], [3.608, 6.937, 10.675], [1.029, 7.17, 2.552], [9.636, 4.526, 4.478], [5.599, 7.173, 8.494], [2.09, 5.206, 6.883], [1.561, 7.809, 5.328], [0.893, 4.422, 2.352], [4.328, 8.482, 4.165], [8.645, 0.626, 9.454], [4.684, 2.698, 0.393]], "Ta": [[10.706, 9.67, 7.496], [5.176, 10.391, 1.341], [2.282, 10.166, 10.006], [7.63, 3.934, 2.03], [5.077, 2.12, 4.043], [10.002, 1.029, 1.457], [0.903, 5.016, 10.067], [5.323, 4.511, 6.116], [8.835, 6.927, 9.331], [4.369, 5.434, 2.505], [9.924, 1.337, 5.565], [1.497, 1.357, 3.387], [5.69, 10.05, 9.021], [7.791, 6.668, 6.076], [7.093, 3.591, 9.398], [6.899, 10.305, 5.529]]}}, "run_times": ["melt and quench on the learned potential PET-MAD-S 1.6 (with VASP's single points, to correct its pressure), 6 runs (101 to 104 atoms): 6,250 to 10,245 s each on 4 vCPUs (AMD EPYC).", "r²SCAN+rVV10 relaxation in VASP, 6 runs (101 to 104 atoms): 522 to 1,162 s each on 16 vCPUs (AMD EPYC).", "r²SCAN response to a field in VASP, 4 runs (101 to 104 atoms): 2,882 to 4,183 s each on 16 vCPUs (AMD EPYC).", "r²SCAN response to a field in VASP (again, by damped steps, as the Born charges had missed their sum rule), 3 runs (101 to 104 atoms): 2,751 to 4,521 s each on 16 vCPUs (AMD EPYC).", "r²SCAN+rVV10 force constants in VASP, 4 runs (101 to 104 atoms): 542 to 1,145 s each on 16 vCPUs (AMD EPYC, Intel Xeon).", "r²SCAN+rVV10 elastic constants in VASP, 6 runs (101 to 104 atoms): 835 to 1,501 s each on 16 vCPUs (AMD EPYC, Intel Xeon).", "HSE06 levels in VASP, 4 runs (101 to 104 atoms): 215 to 301 s each on 16 vCPUs (AMD EPYC, Intel Xeon).", "r²SCAN optical spectrum in VASP, 4 runs (101 to 104 atoms): 493 to 1,148 s each on 16 vCPUs (AMD EPYC, Intel Xeon)."]}